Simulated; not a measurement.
{"formula": "Ba3Sn2O7", "space_group": "I4/mmm", "property": "surface energy and band edges", "of": {"face": "(1 1 2)", "termination": "half a plane of BaO, with Sn at 0.54 Å beneath it as cut"}, "method": {"name": "r²SCAN on a slab", "program": "dft", "known_error": "In our r²SCAN tests on ten faces, ionisation energies were 0.8 eV too low on average and up to 1.7 (MgO and ZnO), and seven faces' affinities 0.4 eV off on average and up to 1.2; the surface energy is untested."}, "notes": ["The band edges given are the crystal's own.", "The surface stress is rough: in our test on one face of a metal, it went from 0.8 to 1.9 N/m with the mesh and the thickness.", "The cut leaves half of one plane on each side, and a face that ends in a whole plane can have very different values.", "The cut breaks 21.4 Ba–O (2.84 to 2.94 Å) and 7.6 Sn–O (2.07 Å) bonds per nm², for the two new faces together.", "The slab is bare and stoichiometric. A learned potential (PET-OMat) chose its cut and starting positions, from which r²SCAN relaxed it, with its middle held. A reconstruction may have been missed.", "The values leave out spin–orbit coupling.", "The remaining notes are on the crystal's structure and ground state.", "The gap in r²SCAN is typically 20 to 30% too narrow, by our tests."], "caution": "Some of these results are doubtful; see the notes after them.", "values": {"surface_energy_J_per_m2": 1.53, "ionisation_energy_eV": 5.37, "electron_affinity_eV": 2.75, "work_function_eV": 5.02, "gap_at_face_eV": 0.0, "tensile_surface_stress_averaged_over_directions_N_per_m": 0.2, "outer_atoms_move_out_from_slab_middle_A": {"Ba": -0.03, "O": 0.79}}, "structure": {"cell": {"a": 4.148, "c": 21.564}, "sites": [["Ba", "2a", 0, 0, 0], ["Ba", "4e", 0, 0, 0.1853], ["Sn", "4e", 0, 0, 0.4038], ["O", "2b", 0, 0, 0.5], ["O", "4e", 0, 0, 0.3084], ["O", "8g", 0, 0.5, 0.0952]], "relaxed_in": "r²SCAN", "starting_structure": "a calculated one from the Open Quantum Materials Database", "slab": {"atoms": 144, "thickness_A": 17.0, "surface_cell": {"a": 5.87, "b": 22.35, "gamma": 90.0}}}, "ground_state": {"method": "r²SCAN", "program": "dft", "energy_above_hull_meV_per_atom": 0, "magnetic_order": "none"}, "notes_on_the_results": {"notes": ["Relaxing moves O atoms by up to 1.1 Å, so the values are of a face that has rearranged, and may no longer end as it was cut.", "The face has states of its own at the Fermi level. Moments or a larger reconstruction could open a gap and lower the energy.", "A calculation of the band edges in HSE06 failed.", "Another cut of this face gives 1.38 J/m²."]}, "run_times": {"this_property": ["The learned potential PET-OMat, first guess at the structure, which DFT may not use (12 atoms): 10 s on 4 vCPUs (Intel Xeon).", "The learned potential PET-OMat, screening and relaxations of candidate slabs, 3 runs (at most 128 atoms): from 52 s (1 face) to 7.2 min (13 faces) on 16 vCPUs (AMD EPYC), summing to 10 min.", "r²SCAN relaxation in a fixed cell, 2 runs (16 k-points, cell with vacuum): 6 s (12 atoms, 3 steps) and 13 s (24 atoms, 2 steps) on 4 vCPUs.", "r²SCAN relaxation in a fixed cell, 7 runs (cell with vacuum): from 28 s (60 atoms, 4 k-points, 5 steps) to 5.5 min (144 atoms, 14 k-points, 7 steps) on 16 vCPUs (AMD EPYC), summing to 12 min.", "r²SCAN single point, 7 runs: from 6 s (12 atoms, 75 k-points) to 40 s (60 atoms, 3 k-points, cell with vacuum) on 4 vCPUs, summing to 1.8 min.", "r²SCAN single point, 9 runs: from 17 s (48 atoms, 6 k-points, cell with vacuum) to 4.0 min (144 atoms, 30 k-points, cell with vacuum) on 16 vCPUs (AMD EPYC), summing to 11 min.", "r²SCAN single point with band energies, 3 runs (cell with vacuum): from 12 s (24 atoms, 25 k-points, bands at 23 k-points) to 95 s (72 atoms, 8 k-points, bands at 18 k-points) on 16 vCPUs (AMD EPYC), summing to 2.8 min.", "r²SCAN single point with band energies, 2 runs (12 atoms, bands at 1 k-point): 5 s (49 k-points) and 6 s (64 k-points) on 4 vCPUs (AMD EPYC).", "HSE06 single point with band energies (12 atoms, 64 k-points, bands at 1 k-point): 21 s on 16 vCPUs (AMD EPYC).", "HSE06 single point, 3 runs (cell with vacuum): from 20 s (12 atoms, 9 k-points) to 29 min (48 atoms, 6 k-points) on 16 vCPUs (AMD EPYC), summing to 45 min.", "HSE06 single point, unfinished (96 atoms, 4 k-points, cell with vacuum): 5.0 h on 32 vCPUs (AMD EPYC).", "Together these used 182 vCPU-hours.", "These runs were for 4 cuts of its faces together."]}}